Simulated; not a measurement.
{"formula": "Sc2Al", "space_group": "P6_3/mmc", "property": "orbital make-up of the electronic states", "method": {"name": "r²SCAN, with Löwdin's projections of the states", "program": "our DFT code", "known_error": "In our tests on 61 crystals, our DFT code and VASP agreed within 0.05 eV on a centre and 1 point on a share nine times in ten, but another choice of orbitals often changes a share by 10 to 60% of itself, and typically moves a centre by 0.1 eV, or by 0.3 for an early metal's d and 0.7 for a metal's p."}, "notes": ["Our DFT code projects the states on free atoms' orbitals, made orthogonal by Löwdin's method, and our own script averages over energy, so counts and shares are approximate.", "A shell's centre is the mean energy of the middle 80% of its filled states, over all its element's atoms, and its marks are the means around their 10% and 90% points. Its count includes its share of the bonds, so a formally empty shell has one too.", "Energies are from the Fermi level, and states are counted down to −17 eV. A shell may have gaps between its marks, so its centre is a mean and needn't be a level. Weight in a distant band can pull a mark far out, and the centre too.", "Densities of states are of both spins, and are converged to about 5%, except beside narrow peaks and in dips. Those at the Fermi level are averaged over about 0.1 eV, so beside a steep edge they take in its tail.", "The rest of the states lies in shells that aren't named, such as most elements' outer s, or in no orbital, as between the atoms. Most metals' empty p shells aren't projected on, so their neighbours' counts and shares take in part of that weight.", "The d shell of Sc is wide enough to take in part of the neighbours' states, so its weight in the filled states and at the Fermi level can be too high."], "caution": "The crystal's structure or ground state is in some doubt; see the notes after the results.", "values": {"filled_shells": {"Sc 3d": {"electrons_per_atom": 1.8, "centre_eV": -1.27, "lower_mark_eV": -3.7, "upper_mark_eV": -0.2}, "Al 3p": {"electrons_per_atom": 2.8, "centre_eV": -1.81, "lower_mark_eV": -3.7, "upper_mark_eV": -0.7}}, "states_at_the_fermi_level_per_eV_per_atom": 0.91, "mean_states_per_eV_per_atom_in_ranges_from_the_fermi_level": {"−1.5 to 0 eV": 0.86, "−0.3 to 0 eV": 0.75, "0 to 0.3 eV": 0.94, "0 to 1.5 eV": 0.9}, "shares_at_the_fermi_level_percent": {"Sc 3d": 85, "Al 3p": 7, "the rest": 8}, "states_at_the_fermi_level_per_eV_per_atom_of_its_element": {"Sc 3d": 1.16, "Al 3p": 0.19}}, "structure": {"cell": {"a": 4.891, "c": 6.163}, "sites": [["Sc", "2a", 0, 0, 0], ["Sc", "2c", "1/3", "2/3", 0.25], ["Al", "2d", "1/3", "2/3", 0.75]], "relaxed_in": "r²SCAN", "starting_structure": "a calculated one from the Open Quantum Materials Database"}, "ground_state": {"method": "r²SCAN", "program": "our DFT code", "energy_above_hull_meV_per_atom": 0, "magnetic_order": "ferromagnetic", "kind_of_order_is_decided_in_this_method": false}, "notes_on_the_results": {"notes": ["Within 1.5 eV of the Fermi level the density of states, per eV and atom and averaged over about 0.1 eV, is highest (1.35) at −0.85 eV. It stays above half of that from −1.78 to −0.58 eV, which reaches beyond those 1.5 eV. Within 1.5 eV of the Fermi level it is lowest (0.49) at −0.40 eV.", "The remaining notes are on the crystal's structure and ground state.", "The crystal's relaxation began in space group Pnma with 12 atoms in the primitive cell, and ended within 0.03 Å of the higher symmetry of space group P6_3/mmc.", "The magnetic order is undecided, since the lowest states are too close to rank with confidence. DFT often gives a metal weak moments that the real one lacks, so this one's may not be real."]}, "run_times": {"this_property": ["Our DFT code, r²SCAN single point with density of states (12 atoms, 210 k-points, 1,232-point k-mesh for the density of states, spin-polarised): 64 s on 16 vCPUs (AMD EPYC)."]}}